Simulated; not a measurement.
{"material": "amorphous SiO₂/largely crystalline HfO₂ with an oxide layer of La, at 10.9×10¹⁴ cations/cm²", "family": "thinner and thicker dipole layers between amorphous silica and largely crystalline hafnia", "design": {"dopant": "La", "codopant": null, "share": 50, "cations": 12}, "added_cations_1e14_per_cm2": {"La": 10.88}, "method": "Learned potentials made this structure. NEP89 quenched the two films, and PET-MAD relaxed them, and then, with every mass set to 25 u, melted the middle of the stack at 5000 K, held it at 3200 K for 4.5 ps, cooled it to 1400 K in 9 ps and then to 100 K, and relaxed it. r²SCAN at 500 eV (PAW, Γ point, dipole correction) then relaxed it for up to 12 steps, towards 0.12 eV/Å. Atoms tagged 0 stayed where the potentials put them, and those tagged 2 moved as one body. The undoped stacks' and crystalline oxides' values were calculated beforehand in the DFT code, with the same PAW files. A threshold shift is the vacuum step of a blank, which is the same stack with a layer of HfO₂, less this stack's. The blank's layer has as many cations as this one. What HSE06 adds to the blank is taken from a blank with eight. No cell was tested for whether bonds still join the silica to the hafnia.", "check_against_measurements": "At this dose the method failed its check. With La, Al and Y, mean shifts from the blank were 0.37 V off, where predicting no shift gives 0.29, though the three came out in the measured order. From the stack with no layer, which wasn't the check's zero, they were 0.20 V off. The measured values were interpolated or scaled from other doses, and the other elements and quantities are unchecked at this one. Measured with La alone, in other stacks: −55 mV for each 10¹⁴/cm² (Suarez-Segovia et al., IEEE Electron Device Letters), and −0.35 V from a cap of unknown dose (Sato et al., VLSI Symposium 2008).", "limits": "There is no silicon channel, gate metal or fixed charge, and the layer was put at the interface by hand. The potentials have no explicit long-range electrostatics. PET-MAD's energies favour large dipoles more than r²SCAN's do, so it probably exaggerates differences between layers. The slab's free faces can set its gap. The melt's height is fixed by an assumed volume for each oxide, which the added thickness mostly repeats.", "note": "This is one small glass. Its step scatters from glass to glass by 0.6 to 1.2 V, depending on the layer, so only the mean of many is a prediction. A state's shares are as the DFT code divides it among the atoms, and another division would give other shares.", "zero_of_the_shifts": "The blank only adds HfO₂ to HfO₂, which should shift nothing, yet its vacuum step lies 0.41 ± 0.05 V from that of the stack with no layer, for an unknown cause. So the zero of these shifts is unsure by about that much, and those from the blank were mostly more negative than the measured ones.", "threshold_shift_of_all_cells_V": {"mean": -0.911, "standard_error": 0.063, "cells": 128, "mean_from_the_stack_with_no_layer": -0.501}, "r2SCAN": {"vacuum_step_hafnia_less_silica_eV": -0.802, "slab_gap_eV": 3.995, "highest_filled_state_shares": {"Si": 0.0, "O": 0.9, "Hf": 0.01, "La": 0.08}, "lowest_empty_state_shares": {"Si": 0.01, "O": 0.41, "Hf": 0.55, "La": 0.03}, "threshold_shift_V": -0.562, "largest_force_left_eV_per_angstrom": 0.202, "dopants": {"La": {"effective_coordination_number": 5.6, "oxygen_bond_angstrom": 2.426, "share_of_its_oxygens_on_Si": 0.33, "share_of_its_oxygens_on_Hf": 0.59}}, "Si_O_Si_bridges": 42, "oxygens_on_one_Si": 12, "O_O_bonds": 0}, "structure_from_the_learned_potentials": {"cell_angstrom": [10.5, 10.5, 31.0], "elements": "Si O O O O Si Si O O O Si O Si O O Si Si O Si Si O O O O O O O Si O O Si O O O O O O O Si O Si Si O O Si O Si O O O O Si O O O O Si O O O Si O O Si O O Si O O Si Si Si O O O O Hf O O Hf Hf O O O O O Hf O O O O O Hf O O O Hf O O O O O O Hf O O Hf Hf Hf O O O O O Hf O O Hf Hf Hf O O Hf O O Hf O O O O Hf Hf O O Hf O Hf O Hf Hf O Hf Hf O O La O O La La O O O La La O La O La O O O La O O La La La O O La O O O", "tags": "111110100100100011010101010011010011110010011010100100100001111001011011112111211211121112121122212211112122121221111112222221212122112222122222111111111111111111111111111111", "positions_angstrom": [[0.84, 2.92, 13.094], [6.49, 9.667, 11.595], [1.392, 8.803, 12.052], [8.611, 0.476, 10.469], [3.293, 2.58, 15.651], [1.683, 9.349, 5.905], [9.134, 6.946, 9.594], [3.358, 4.165, 8.501], [4.925, 0.256, 5.663], [8.507, 8.257, 10.341], [9.61, 0.079, 6.09], [5.833, 0.377, 8.13], [3.306, 2.009, 11.564], [0.012, 7.313, 8.782], [5.95, 8.423, 5.334], [5.747, 9.278, 8.4], [8.474, 2.047, 9.994], [0.213, 4.283, 12.357], [7.364, 8.308, 6.178], [6.109, 3.289, 11.748], [2.105, 6.207, 7.749], [6.685, 2.97, 15.997], [8.967, 1.576, 5.912], [6.592, 8.529, 15.544], [4.511, 8.769, 7.454], [5.655, 8.356, 9.662], [7.072, 8.589, 7.761], [4.584, 9.181, 5.86], [7.445, 9.286, 17.991], [3.768, 9.198, 11.015], [1.116, 0.447, 8.21], [4.804, 2.336, 12.102], [8.209, 4.13, 6.602], [3.106, 8.949, 5.182], [0.889, 3.301, 14.683], [2.288, 8.143, 15.026], [7.154, 2.572, 10.768], [0.032, 6.333, 17.986], [8.014, 2.541, 6.834], [8.266, 6.064, 8.502], [8.147, 9.598, 11.286], [0.682, 6.831, 7.377], [0.907, 7.991, 6.299], [8.75, 9.457, 12.75], [5.277, 8.674, 11.164], [1.533, 2.036, 8.196], [7.056, 9.8, 16.416], [8.243, 2.182, 8.406], [1.336, 4.908, 9.956], [2.145, 10.183, 7.217], [6.48, 2.259, 6.426], [2.235, 9.79, 11.128], [10.131, 0.107, 7.647], [10.202, 5.732, 6.721], [3.781, 5.519, 18.226], [7.892, 6.78, 6.008], [8.597, 5.654, 6.952], [3.987, 2.076, 7.236], [8.492, 9.428, 5.77], [9.488, 5.81, 10.718], [2.005, 3.548, 15.903], [3.624, 6.204, 10.18], [9.729, 3.093, 10.283], [5.31, 1.259, 6.867], [0.48, 10.253, 5.211], [3.415, 2.071, 9.95], [3.064, 2.584, 8.434], [1.495, 10.308, 9.722], [5.63, 4.671, 11.022], [2.675, 5.5, 9.068], [4.598, 5.84, 11.484], [10.452, 4.5, 10.746], [3.645, 5.605, 22.073], [2.406, 3.16, 20.337], [1.912, 9.431, 24.004], [8.726, 5.33, 20.23], [9.241, 7.859, 17.82], [1.765, 8.328, 20.049], [8.91, 9.431, 24.002], [7.253, 9.448, 20.36], [1.858, 6.999, 21.69], [3.662, 9.105, 25.817], [5.052, 3.356, 20.881], [3.657, 0.787, 21.908], [0.177, 0.273, 22.138], [1.908, 1.459, 23.802], [7.712, 4.591, 16.894], [0.168, 5.607, 22.171], [10.436, 2.736, 21.244], [5.411, 4.18, 24.002], [7.434, 2.695, 21.313], [8.912, 4.183, 24.006], [5.372, 7.15, 21.75], [5.689, 0.212, 16.641], [3.661, 1.412, 25.757], [0.16, 6.664, 25.767], [3.663, 0.044, 24.286], [7.113, 5.571, 22.23], [7.161, 6.663, 25.762], [1.912, 4.183, 24.001], [7.217, 8.096, 21.888], [7.165, 0.245, 22.141], [5.805, 0.563, 19.958], [5.544, 1.611, 21.66], [0.164, 3.853, 25.816], [5.587, 8.395, 19.948], [5.411, 7.959, 25.392], [0.16, 0.046, 24.287], [6.921, 4.463, 20.493], [7.16, 3.854, 25.818], [0.08, 8.097, 21.915], [0.16, 9.107, 25.816], [8.909, 1.46, 23.806], [3.655, 8.188, 21.81], [3.657, 4.744, 20.122], [9.342, 8.275, 15.902], [3.641, 8.714, 17.602], [8.979, 1.503, 21.722], [8.97, 6.766, 21.698], [8.91, 7.96, 25.393], [8.912, 6.711, 23.808], [3.662, 6.663, 25.764], [5.41, 2.708, 25.392], [5.409, 1.458, 23.806], [0.161, 1.413, 25.759], [1.744, 1.727, 21.524], [7.159, 9.104, 25.817], [6.076, 5.609, 15.962], [5.409, 6.706, 23.809], [2.486, 5.103, 15.574], [8.911, 2.708, 25.392], [1.91, 7.96, 25.396], [8.882, 0.356, 20.058], [6.599, 3.959, 18.577], [0.162, 5.298, 24.293], [5.412, 9.43, 24.0], [3.662, 5.297, 24.291], [7.162, 1.412, 25.763], [0.135, 9.448, 20.366], [7.162, 5.295, 24.291], [1.91, 6.711, 23.812], [1.911, 2.708, 25.388], [7.162, 0.046, 24.289], [3.661, 3.854, 25.816], [0.036, 9.374, 18.291], [0.136, 1.074, 17.534], [1.311, 0.264, 15.859], [8.694, 4.741, 15.162], [0.214, 4.35, 19.419], [8.465, 2.542, 14.502], [1.297, 3.292, 17.33], [10.352, 1.667, 13.063], [5.363, 7.239, 11.926], [0.129, 9.508, 14.101], [8.121, 6.984, 14.383], [5.48, 5.891, 20.171], [5.568, 7.064, 17.793], [1.489, 0.558, 19.912], [1.767, 6.513, 13.455], [6.754, 3.553, 13.193], [2.66, 0.605, 12.029], [2.309, 2.996, 12.373], [6.873, 1.725, 18.018], [3.852, 5.378, 12.818], [8.955, 2.976, 17.635], [2.112, 6.867, 17.3], [4.869, 4.088, 14.822], [3.49, 10.059, 15.718], [8.908, 8.162, 19.998], [7.797, 6.43, 17.737], [3.61, 9.669, 19.848], [10.213, 7.156, 13.678], [8.23, 0.424, 16.044], [1.917, 5.792, 20.074]]}, "structure_after_r2SCAN": {"cell_angstrom": [10.5, 10.5, 31.0], "elements": "Si O O O O Si Si O O O Si O Si O O Si Si O Si Si O O O O O O O Si O O Si O O O O O O O Si O Si Si O O Si O Si O O O O Si O O O O Si O O O Si O O Si O O Si O O Si Si Si O O O O Hf O O Hf Hf O O O O O Hf O O O O O Hf O O O Hf O O O O O O Hf O O Hf Hf Hf O O O O O Hf O O Hf Hf Hf O O Hf O O Hf O O O O Hf Hf O O Hf O Hf O Hf Hf O Hf Hf O O La O O La La O O O La La O La O La O O O La O O La La La O O La O O O", "tags": "111110100100100011010101010011010011110010011010100100100001111001011011112111211211121112121122212211112122121221111112222221212122112222122222111111111111111111111111111111", "positions_angstrom": [[1.011, 3.297, 13.191], [6.616, 9.632, 11.704], [1.482, 8.789, 11.9], [8.595, 0.584, 10.454], [3.614, 3.446, 15.68], [1.683, 9.349, 5.905], [9.122, 6.994, 9.576], [3.358, 4.165, 8.501], [4.925, 0.256, 5.663], [8.54, 8.339, 10.294], [9.61, 0.079, 6.09], [5.833, 0.377, 8.13], [3.283, 2.048, 11.548], [0.012, 7.313, 8.782], [5.95, 8.423, 5.334], [5.747, 9.278, 8.4], [8.44, 2.15, 10.006], [0.293, 4.528, 12.339], [7.364, 8.308, 6.178], [5.983, 3.362, 11.701], [2.105, 6.207, 7.749], [6.912, 4.073, 15.946], [8.967, 1.576, 5.912], [6.654, 9.853, 15.433], [4.511, 8.769, 7.454], [5.704, 8.419, 9.695], [7.072, 8.589, 7.761], [4.584, 9.181, 5.86], [7.656, 10.369, 17.892], [3.908, 9.43, 11.048], [1.116, 0.447, 8.21], [4.818, 2.244, 12.037], [8.209, 4.13, 6.602], [3.106, 8.949, 5.182], [1.19, 3.966, 14.664], [2.601, 8.953, 14.81], [7.126, 2.704, 10.771], [0.261, 7.504, 17.757], [8.014, 2.541, 6.834], [8.266, 6.064, 8.502], [8.25, 9.678, 11.264], [0.682, 6.831, 7.377], [0.907, 7.991, 6.299], [9.001, 9.632, 12.656], [5.354, 8.74, 11.201], [1.533, 2.036, 8.196], [7.167, 11.018, 16.428], [8.243, 2.182, 8.406], [1.321, 4.918, 9.907], [2.145, 10.183, 7.217], [6.48, 2.259, 6.426], [2.311, 9.84, 11.067], [10.131, 0.107, 7.647], [10.202, 5.732, 6.721], [4.051, 6.542, 17.979], [7.892, 6.78, 6.008], [8.597, 5.654, 6.952], [3.987, 2.076, 7.236], [8.492, 9.428, 5.77], [9.476, 5.889, 10.72], [2.291, 4.354, 15.878], [3.576, 6.33, 10.111], [9.696, 3.182, 10.34], [5.31, 1.259, 6.867], [0.48, 10.253, 5.211], [3.407, 2.057, 9.936], [3.064, 2.584, 8.434], [1.535, 10.32, 9.686], [5.402, 4.67, 10.917], [2.675, 5.5, 9.068], [4.496, 5.927, 11.426], [10.456, 4.591, 10.736], [3.872, 6.858, 21.854], [2.643, 4.367, 20.15], [2.131, 10.723, 23.765], [8.933, 6.614, 19.937], [9.509, 9.044, 17.638], [1.986, 9.544, 19.834], [9.129, 10.723, 23.763], [7.472, 10.642, 20.142], [2.086, 8.224, 21.433], [3.881, 10.396, 25.577], [5.304, 4.58, 20.675], [3.882, 2.005, 21.699], [0.376, 1.51, 21.908], [2.127, 2.75, 23.563], [8.056, 5.665, 16.629], [0.386, 6.848, 21.924], [10.667, 3.967, 21.063], [5.63, 5.471, 23.763], [7.681, 3.836, 20.756], [9.131, 5.475, 23.767], [5.575, 8.392, 21.514], [5.829, 1.415, 16.768], [3.88, 2.704, 25.518], [0.379, 7.956, 25.528], [3.882, 1.336, 24.047], [7.353, 6.795, 21.988], [7.38, 7.955, 25.523], [2.131, 5.474, 23.762], [7.448, 9.337, 21.684], [7.392, 1.52, 21.922], [5.981, 1.726, 19.773], [5.745, 2.822, 21.431], [0.383, 5.145, 25.576], [5.819, 9.577, 19.739], [5.63, 9.25, 25.153], [0.379, 1.338, 24.048], [7.162, 5.713, 20.259], [7.379, 5.145, 25.578], [0.308, 9.341, 21.703], [0.379, 10.398, 25.576], [9.128, 2.751, 23.566], [3.874, 9.432, 21.565], [3.879, 5.934, 19.907], [9.554, 9.688, 15.768], [3.951, 9.664, 17.404], [9.199, 2.731, 21.468], [9.208, 8.008, 21.456], [9.129, 9.251, 25.154], [9.131, 8.002, 23.569], [3.882, 7.954, 25.525], [5.63, 3.999, 25.153], [5.628, 2.75, 23.567], [0.38, 2.704, 25.52], [1.974, 2.929, 21.297], [7.378, 10.396, 25.578], [6.289, 6.757, 15.624], [5.628, 7.998, 23.57], [2.669, 5.911, 15.512], [9.13, 3.999, 25.152], [2.129, 9.252, 25.157], [9.098, 1.56, 19.813], [6.817, 5.371, 18.305], [0.38, 6.59, 24.054], [5.631, 10.721, 23.761], [3.881, 6.588, 24.052], [7.381, 2.703, 25.524], [0.382, 10.684, 20.159], [7.381, 6.586, 24.051], [2.129, 8.002, 23.572], [2.13, 3.999, 25.149], [7.381, 1.337, 24.05], [3.88, 5.145, 25.577], [0.295, 10.563, 18.1], [0.275, 2.068, 17.088], [1.715, 1.115, 15.638], [8.811, 5.589, 14.791], [0.442, 5.48, 19.195], [8.495, 3.414, 14.311], [1.532, 4.153, 17.277], [10.467, 2.101, 13.347], [5.352, 7.271, 11.887], [0.584, 10.157, 14.015], [8.21, 8.144, 14.474], [5.682, 7.105, 19.957], [5.854, 8.075, 17.633], [1.746, 1.752, 19.711], [1.713, 6.914, 13.445], [6.55, 3.826, 13.117], [2.509, 0.692, 12.013], [2.385, 3.124, 12.341], [7.126, 3.005, 18.037], [3.704, 5.565, 12.75], [9.219, 4.242, 17.566], [2.367, 7.902, 17.023], [5.07, 5.069, 14.818], [3.888, 10.978, 15.518], [9.148, 9.363, 19.779], [8.148, 7.658, 17.04], [3.848, 10.853, 19.557], [10.462, 7.822, 14.168], [8.328, 1.664, 16.082], [2.167, 7.0, 19.816]]}, "run_times": ["melt and quench of 2 cells with the learned potential PET-MAD, 64 runs (174 atoms): 2,395 to 6,739 s each on 4 vCPUs (AMD EPYC, Intel Xeon).", "r²SCAN relaxation, 128 runs (174 atoms): 139 to 1,175 s each on 16 vCPUs (AMD EPYC, Intel Xeon).", "HSE06 single point, 4 runs (174 atoms): 492 to 1,382 s each on 16 vCPUs (AMD EPYC, Intel Xeon)."]}